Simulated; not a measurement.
{"formula": "Ca3SnO", "space_group": "Pm-3m", "property": "dielectric response", "method": {"name": "r²SCAN perturbation theory, at 0 K", "program": "dft", "known_error": "In our tests against measurements, in r²SCAN, electronic permittivities were typically 5% off (81 crystals)."}, "notes": ["The remaining notes are on the crystal's structure and ground state.", "With spin–orbit coupling a gap in r²SCAN is usually too narrow, so it needn't be nearer the real one than the gap without."], "caution": "Some of these results are doubtful; see the notes after them.", "structure": {"cell": {"a": 4.817}, "sites": [["Ca", "3c", 0, 0.5, 0.5], ["Sn", "1a", 0, 0, 0], ["O", "1b", 0.5, 0.5, 0.5]], "relaxed_in": "r²SCAN", "starting_structure": "a measured one from the Crystallography Open Database"}, "values": {"static_permittivity": null, "electronic_permittivity": null, "ionic_permittivity": null, "refractive_index": null, "principal_refractive_indices": null, "birefringence": null, "reflectance_below_the_gap": null, "electronic_polarisability_Å3_per_formula_unit": null, "static_permittivity_tensor": null, "electronic_permittivity_tensor": null, "born_charges_e": null, "infrared_active_frequencies_cm-1": null, "permittivity_that_each_adds": null, "other_optical_frequencies_cm-1": null, "highest_polar_longitudinal_frequency_cm-1": null}, "ground_state": {"method": "r²SCAN", "program": "dft", "energy_above_hull_meV_per_atom": 0, "magnetic_order": "none"}, "notes_on_the_results": {"notes": ["The numbers that follow are only as calculated, and are too unsure to count as results. In r²SCAN the least direct gap is only 0.14 eV, which is too small for us to rely on the response to a field.", "Electronic permittivity ε∞, with the ions held: 20.05. Well below the gap and above the vibrations, the mean gives a refractive index of 4.478.", "Born charges in e, as means over directions: Ca +2.41 (principal values +1.77, +2.73 and +2.73), Sn −3.99, O −3.23.", "Static permittivity, with the ions free and the cell held: 35.1. Of the 15.1 that the ions add to the mean permittivity, 10.6 comes from the vibration at 119 cm⁻¹ (kinetic energy 53% Sn and 45% Ca) and 4.43 from that at 298 cm⁻¹ (91% O). The polar vibrations' mean frequency, weighted by what each adds and taken over inverse squares, is 137 cm⁻¹.", "Optical vibrations at Γ, without the longitudinal shift, in cm⁻¹: 119* (×3), 153 (×3), 250* (×3), 298* (×3). Those marked * are infrared-active. The lowest optical vibration's kinetic energy is 53% Sn and 45% Ca, and the highest one's 91% O. With the field that a long polar wave brings, the highest frequency in any direction is 332 cm⁻¹, and that vibration's kinetic energy is 85% O and 15% Ca.", "Spin–orbit coupling closes the gap in r²SCAN, so these values, which leave it out, may be far off.", "The remaining notes are on the crystal's structure and ground state.", "In r²SCAN, a gap as narrow as this crystal's is often half the real one, or less."]}, "run_times": {"this_property": ["r²SCAN DFPT Γ-point phonons, permittivity and Born charges with their ground state (5 atoms, 500 k-points, 1,960-point k-mesh for the field's response in a reduced basis): 91 s on 16 vCPUs (AMD EPYC)."]}}